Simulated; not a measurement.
{"formula": "AgAuF2", "space_group": "R-3m", "property": "Bader charges", "method": {"name": "r²SCAN, with Bader's analysis of the density", "program": "our DFT code", "known_error": "In our tests on over 100 crystals, our DFT code's and VASP's mean charges of an element differed by 0.01 e in the median, and by about 0.3 e at most, in perchlorates, where our DFT code's match a calculation with all the electrons."}, "notes": ["A Bader charge is not an oxidation state: in a salt it's usually smaller, and in an alloy it also counts how the atoms share the space.", "Our own script averages the atoms' charges, and gives any maximum of the density on a bond between two like atoms of a non-metal or metalloid to those atoms.", "Electrons between the atoms, as in an electride, count as an atom's unless the density has a maximum there.", "The values leave out spin–orbit coupling.", "The remaining notes are on the crystal's structure and ground state.", "r²SCAN puts Cu's and Ag's filled d levels too high, so such a compound's gap is typically 1 to 2 eV too narrow, and can close."], "structure": {"cell": {"a": 3.096, "c": 22.2}, "sites": [["Ag", "3a", 0, 0, 0], ["Au", "3b", 0, 0, 0.5], ["F", "6c", 0, 0, 0.4073]], "relaxed_in": "r²SCAN", "starting_structure": "a calculated one from the Alexandria database"}, "values": {"mean_charges_e": {"Ag": 0.77, "Au": 0.56, "F": -0.66}, "mean_basin_volumes_Å3": {"Ag": 16.4, "Au": 20.8, "F": 12.1}}, "ground_state": {"method": "r²SCAN", "program": "our DFT code", "energy_above_hull_meV_per_atom": 99, "magnetic_order": "none"}, "run_times": {"this_property": ["Our DFT code, r²SCAN single point with Bader charges (4 atoms, 3,969 k-points): 15 s on 4 vCPUs (AMD EPYC)."]}}